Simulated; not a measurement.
{"formula": "Cr4OF11", "space_group": "P1", "property": "infrared spectrum", "method": {"name": "r²SCAN+U (U = 1 eV on Cr), from the harmonic vibrations at Γ and the Born charges, with those charges from Berry phases, and with the electronic permittivity in HSE06", "program": "dft", "known_error": "In our tests of r²SCAN on 200 measured infrared and Raman lines of 41 crystals, half of the frequencies were within 1.6% and nine in ten within 7%, soft ones worst, but no intensity was compared with a measurement; none of those tests was on a magnet."}, "notes": ["In our tests HSE06's electronic permittivity was 5% below the measured one in MnO, and 7 to 25% below PBEsol+U's in four oxides.", "By symmetry, the optical modes are 45A, seen in both Raman and infrared spectra.", "Only a few kinds of bond are examined in naming a mode's motion, so it may also stretch others.", "The lines are at their harmonic, transverse frequencies. Stability away from Γ wasn't calculated. Intensities are areas, averaged over directions and for a mole of the formula as it's written. A relative one has the largest as 100. Only the main shares of the kinetic energy are given.", "The remaining notes are on the crystal's structure and ground state.", "In our tests on five chlorides and bromides, the gap in r²SCAN with a U was up to 1.5 eV too narrow. We have tested no fluoride, whose gap may be several eV too narrow.", "r²SCAN+U can choose the wrong magnetic order, or give one to a crystal that really has none."], "caution": "The crystal's structure or ground state is in some doubt; see the notes after the results.", "values": {"infrared_active_lines": 45, "strongest_line_cm-1": 523, "its_intensity_km_per_mol": 1654, "total_intensity_km_per_mol": 7081, "highest_polar_longitudinal_frequency_cm-1": 706, "lines": [{"frequency_cm-1": 134, "symmetry": "A", "relative_intensity": 0, "raman_active": true, "kinetic_energy": "F 75%, Cr 25%"}, {"frequency_cm-1": 141, "symmetry": "A", "relative_intensity": 0, "raman_active": true, "kinetic_energy": "F 73%, Cr 23%"}, {"frequency_cm-1": 149, "symmetry": "A", "relative_intensity": 0, "raman_active": true, "kinetic_energy": "F 74%, Cr 25%"}, {"frequency_cm-1": 152, "symmetry": "A", "relative_intensity": 0, "raman_active": true, "kinetic_energy": "F 69%, Cr 26%"}, {"frequency_cm-1": 162, "symmetry": "A", "relative_intensity": 0, "raman_active": true, "kinetic_energy": "F 92%"}, {"frequency_cm-1": 163, "symmetry": "A", "relative_intensity": 0, "raman_active": true, "kinetic_energy": "F 93%"}, {"frequency_cm-1": 182, "symmetry": "A", "relative_intensity": 0, "raman_active": true, "kinetic_energy": "F 84%"}, {"frequency_cm-1": 185, "symmetry": "A", "relative_intensity": 0, "raman_active": true, "kinetic_energy": "F 82%"}, {"frequency_cm-1": 203, "symmetry": "A", "relative_intensity": 0, "raman_active": true, "kinetic_energy": "F 69%, Cr 28%"}, {"frequency_cm-1": 207, "symmetry": "A", "relative_intensity": 2, "raman_active": true, "kinetic_energy": "F 83%"}, {"frequency_cm-1": 211, "symmetry": "A", "relative_intensity": 0, "raman_active": true, "kinetic_energy": "F 70%, Cr 29%"}, {"frequency_cm-1": 216, "symmetry": "A", "relative_intensity": 1, "raman_active": true, "kinetic_energy": "F 71%, Cr 25%"}, {"frequency_cm-1": 251, "symmetry": "A", "relative_intensity": 0, "raman_active": true, "kinetic_energy": "F 86%"}, {"frequency_cm-1": 255, "symmetry": "A", "relative_intensity": 1, "raman_active": true, "kinetic_energy": "F 84%, Cr 16%"}, {"frequency_cm-1": 260, "symmetry": "A", "relative_intensity": 0, "raman_active": true, "kinetic_energy": "F 92%"}, {"frequency_cm-1": 266, "symmetry": "A", "relative_intensity": 18, "raman_active": true, "kinetic_energy": "F 66%, Cr 30%"}, {"frequency_cm-1": 275, "symmetry": "A", "relative_intensity": 1, "raman_active": true, "kinetic_energy": "F 74%, Cr 23%"}, {"frequency_cm-1": 281, "symmetry": "A", "relative_intensity": 6, "raman_active": true, "kinetic_energy": "F 54%, Cr 46%"}, {"frequency_cm-1": 287, "symmetry": "A", "relative_intensity": 3, "raman_active": true, "kinetic_energy": "F 73%, Cr 26%"}, {"frequency_cm-1": 289, "symmetry": "A", "relative_intensity": 3, "raman_active": true, "kinetic_energy": "F 75%, Cr 24%"}, {"frequency_cm-1": 302, "symmetry": "A", "relative_intensity": 3, "raman_active": true, "kinetic_energy": "F 57%, Cr 30%"}, {"frequency_cm-1": 308, "symmetry": "A", "relative_intensity": 2, "raman_active": true, "kinetic_energy": "F 66%, Cr 17%, O 16%"}, {"frequency_cm-1": 341, "symmetry": "A", "relative_intensity": 0, "raman_active": true, "kinetic_energy": "F 77%, Cr 18%"}, {"frequency_cm-1": 344, "symmetry": "A", "relative_intensity": 0, "raman_active": true, "kinetic_energy": "F 83%"}, {"frequency_cm-1": 352, "symmetry": "A", "relative_intensity": 2, "raman_active": true, "kinetic_energy": "F 60%, Cr 37%"}, {"frequency_cm-1": 366, "symmetry": "A", "relative_intensity": 0, "raman_active": true, "kinetic_energy": "F 64%, Cr 29%"}, {"frequency_cm-1": 377, "symmetry": "A", "relative_intensity": 0, "raman_active": true, "kinetic_energy": "F 58%, Cr 38%"}, {"frequency_cm-1": 387, "symmetry": "A", "relative_intensity": 0, "raman_active": true, "kinetic_energy": "F 60%, Cr 38%"}, {"frequency_cm-1": 406, "symmetry": "A", "relative_intensity": 0, "raman_active": true, "kinetic_energy": "F 64%, Cr 35%"}, {"frequency_cm-1": 421, "symmetry": "A", "relative_intensity": 3, "raman_active": true, "kinetic_energy": "F 52%, Cr 43%"}, {"frequency_cm-1": 447, "symmetry": "A", "relative_intensity": 2, "raman_active": true, "kinetic_energy": "Cr 74%, F 26%", "motion": "stretches Cr–F"}, {"frequency_cm-1": 452, "symmetry": "A", "relative_intensity": 6, "raman_active": true, "kinetic_energy": "Cr 70%, F 30%", "motion": "stretches Cr–F"}, {"frequency_cm-1": 497, "symmetry": "A", "relative_intensity": 34, "raman_active": true, "kinetic_energy": "F 75%", "motion": "stretches Cr–F"}, {"frequency_cm-1": 502, "symmetry": "A", "relative_intensity": 8, "raman_active": true, "kinetic_energy": "O 40%, F 32%, Cr 29%"}, {"frequency_cm-1": 507, "symmetry": "A", "relative_intensity": 62, "raman_active": true, "kinetic_energy": "F 83%, Cr 15%", "motion": "stretches Cr–F"}, {"frequency_cm-1": 515, "symmetry": "A", "relative_intensity": 23, "raman_active": true, "kinetic_energy": "F 87%", "motion": "stretches Cr–F"}, {"frequency_cm-1": 521, "symmetry": "A", "relative_intensity": 9, "raman_active": true, "kinetic_energy": "F 77%, Cr 22%", "motion": "stretches Cr–F"}, {"frequency_cm-1": 523, "symmetry": "A", "relative_intensity": 100, "raman_active": true, "kinetic_energy": "F 67%, Cr 28%", "motion": "stretches Cr–F"}, {"frequency_cm-1": 526, "symmetry": "A", "relative_intensity": 37, "raman_active": true, "kinetic_energy": "F 48%, O 34%, Cr 18%", "motion": "stretches Cr–F"}, {"frequency_cm-1": 531, "symmetry": "A", "relative_intensity": 7, "raman_active": true, "kinetic_energy": "F 68%, O 16%, Cr 15%", "motion": "stretches Cr–F"}, {"frequency_cm-1": 534, "symmetry": "A", "relative_intensity": 36, "raman_active": true, "kinetic_energy": "F 77%, Cr 18%", "motion": "stretches Cr–F"}, {"frequency_cm-1": 536, "symmetry": "A", "relative_intensity": 35, "raman_active": true, "kinetic_energy": "F 79%, Cr 21%", "motion": "stretches Cr–F"}, {"frequency_cm-1": 582, "symmetry": "A", "relative_intensity": 16, "raman_active": true, "kinetic_energy": "F 61%, O 26%", "motion": "stretches Cr–F"}, {"frequency_cm-1": 645, "symmetry": "A", "relative_intensity": 3, "raman_active": true, "kinetic_energy": "F 86%", "motion": "stretches Cr–F"}, {"frequency_cm-1": 653, "symmetry": "A", "relative_intensity": 0, "raman_active": true, "kinetic_energy": "F 80%, Cr 20%", "motion": "stretches Cr–F"}]}, "structure": {"cell": {"a": 4.885, "b": 5.218, "c": 8.517, "alpha": 73.73, "beta": 89.5, "gamma": 62.49}, "sites": [["Cr", "1a", 0, 0, 0], ["Cr", "1a", 0.2333, 0.4691, 0.7656], ["Cr", "1a", 0.487, 0.9806, 0.5075], ["Cr", "1a", 0.7405, 0.4873, 0.2545], ["O", "1a", 0.1828, 0.2342, 0.9477], ["F", "1a", 0.1807, 0.233, 0.3164], ["F", "1a", 0.2448, 0.7353, 0.8795], ["F", "1a", 0.2282, 0.2319, 0.633], ["F", "1a", 0.297, 0.7278, 0.5702], ["F", "1a", 0.2993, 0.7362, 0.1935], ["F", "1a", 0.6782, 0.2349, 0.4465], ["F", "1a", 0.6791, 0.2365, 0.8133], ["F", "1a", 0.7454, 0.7346, 0.3816], ["F", "1a", 0.7362, 0.2358, 0.1288], ["F", "1a", 0.7976, 0.7318, 0.6991], ["F", "1a", 0.8038, 0.7405, 0.0645]], "relaxed_in": "r²SCAN+U (U = 1 eV on Cr)", "starting_structure": "a calculated one from the Alexandria database"}, "ground_state": {"method": "r²SCAN+U", "program": "dft", "energy_above_hull_meV_per_atom": 28, "magnetic_order": "ferromagnetic", "kind_of_order_is_decided_in_this_method": false}, "notes_on_the_results": {"notes": ["The Born charges, as means over directions and each element's atoms, are 3.39 for Cr, −0.10 for O and −1.22 for F. A line's dipole needn't follow from the mean Born charges, since their principal values run from 1.92 to 4.22 for Cr, from −0.68 to 0.80 for O and from −2.99 to −0.23 for F.", "The remaining notes are on the crystal's structure and ground state.", "The magnetic order is undecided, since the lowest states are too close to rank with confidence."]}, "run_times": {"this_property": ["r²SCAN+U finite-difference Γ-point phonons with their ground state (16 atoms, 140 k-points, spin-polarised): 20 min on 16 vCPUs (AMD EPYC).", "r²SCAN+U single point with Berry-phase polarisation, 97 runs (16 atoms, 280 k-points, spin-polarised): 32 to 62 s each on 16 vCPUs, summing to 75 min.", "HSE06 single point (16 atoms, 60 k-points, spin-polarised): 12 min on 16 vCPUs (AMD EPYC).", "HSE06 DFPT permittivity and Born charges with their ground state (16 atoms, 60 k-points, further k-points of its own for the field's response, spin-polarised): 7.4 min on 32 vCPUs (AMD EPYC).", "Together these used 33 vCPU-hours."]}}